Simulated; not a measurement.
{"material": "Pt(111) on SiO₂(100) (rutile structure)", "family": "metal films on oxides and halides", "design": {"metal": "Pt(111)", "substrate": "r-SiO2(100)"}, "interface": "Pt(111) on SiO₂(100) (rutile structure)", "metal_structure": "fcc", "model": "A clean film on a clean face, at 0 K. It is strained to a common cell with at least six of its atoms to a layer, and never to a smaller one or a multiple of that, even where the two lattices match, so it usually meets the face at many different sites. The work of adhesion is the work to part them, or twice the metal's surface energy if that is less. The contact angle follows from it by the Young–Dupré equation.", "method": "r²SCAN+rVV10 with PAW at 450 eV, in the DFT code. The learned potential PET-MAD searched for the face's reconstruction and the film's placing, and DFT relaxed the lowest that it found, with the ceramic's lower half held and the film's outer layers rigid. There is no dipole correction. Each material's crystal and surface energy, and an insulator's band edges, were calculated once beforehand, and aren't among this design's timed runs.", "check_against_measurements": {"summary": "The work of adhesion was compared with published wetting, mostly read at second hand (Harding 1970, Ogino 1973, Li 1992, Gladkikh 2015, and others). Nearly all is of liquid drops, whose works were divided by 0.78, the median ratio of the liquids' measured tensions to the calculated surface energies. On 46 pairs, changes were 0.73 J/m² off, against 0.84 for predicting none, but changes of substrate alone were no better than predicting none, and Fe, Co and Ni on silica came out about 1 J/m² too low. So the least change is supported only for a change of metal. A single contact angle, fitted to all pairs, does better, at 0.60. Pairs that reacted in the laboratory were left out, though some are allowed here, such as Ti on MgO. The angle was not scored, and the height and the barrier are unchecked. Three pairs that were found later, on Y₂O₃ and BaTiO₃, were missed by 0.4 to 0.6 J/m², and leave those figures nearly as they are. Only 16 of the listed crystals were compared, so the rest are unchecked, as are films of Sb, Bi and compounds.", "properties": {"work of adhesion": {"bar": "missed, with an error in a change of 0.73 J/m² where at most 0.45 was allowed, and 73% of signs right where 80% were needed", "least_change_taken_as_resolved": "0.8 J/m²"}}, "failed": {"a work of adhesion's change between two substrates": "an error in a change of 0.68 J/m², against a bar of 0.45 and 0.60 for predicting no change"}}, "work_of_adhesion_J_per_m2": 0.44, "work_to_part_J_per_m2": 0.44, "work_to_part_before_sides_relax_J_per_m2": 0.44, "work_to_part_by_PET_MAD_J_per_m2": 0.18, "given_back_as_sides_relax_J_per_m2": {"film": 0.0, "ceramic": 0.0}, "contact_angle_degrees": 142, "metal_surface_energy_J_per_m2": 2.1, "ceramic_surface_energy_mean_of_both_faces_J_per_m2": 1.63, "first_layer_above_highest_ceramic_atom_angstrom": 2.89, "first_layer_to_nearest_ceramic_atom": {"Pt–O": {"least_angstrom": 2.89, "mean_angstrom": 3.22, "film_atoms": 12, "film_atoms_near_the_least": 7, "near_means_within_angstrom": 0.35}, "Pt–Si": {"least_angstrom": 3.82, "mean_angstrom": 4.03, "film_atoms": 12, "film_atoms_near_the_least": 10, "near_means_within_angstrom": 0.35}}, "in_the_top_angstrom_of_a_cell_of_the_bare_face": "1 O and 1 Si", "area_angstrom2": 78.0, "film_principal_strains": [0.0308, -0.0553], "angle_as_laid_between_film_shortest_in_plane_bond_and_face_shortest_repeat_degrees": 29.6, "k_mesh": [5, 2, 1], "electron_barrier_with_HSE06_edges_eV": 3.18, "ceramic_HSE06_gap_on_its_mesh_eV": 7.74, "barrier_range_over_the_middle_atoms_eV": 0.05, "barrier_definition": "The bulk's HSE06 conduction edge, lined up on the electrostatic potential at the slab's middle atoms, less the slab's r²SCAN+rVV10 Fermi level. The range is the span of those atoms' line-ups. That span is between single sites of a thin, relaxed slab, and isn't the mean's error. In 173 test designs the innermost atoms alone moved the mean by at most about 0.25 eV.", "bulk_HSE06_and_r2SCAN_edges_seconds_on_16_CPUs": 4, "crystals": ["SiO₂ is indexed in P42/mnm, with a = 4.175 Å, c = 2.668 Å, as DFT relaxed it. It started from the Crystallography Open Database's entry 9005796, which PET-MAD relaxed first."], "structure_relaxed_by_PET_MAD": {"cell_angstrom": [[-4.175, 2.668, 0.0], [-8.351, -13.34, 0.0], [0.0, 0.0, 28.946]], "elements": ["O", "O", "O", "O", "O", "O", "O", "Si", "Si", "Si", "Si", "Si", "Si", "Si", "O", "O", "O", "O", "O", "O", "O", "O", "O", "O", "O", "O", "O", "O", "Si", "Si", "Si", "Si", "Si", "Si", "Si", "O", "O", "O", "O", "O", "O", "O", "O", "O", "O", "O", "O", "O", "O", "Si", "Si", "Si", "Si", "Si", "Si", "Si", "O", "O", "O", "O", "O", "O", "O", "O", "O", "O", "O", "O", "O", "O", "Si", "Si", "Si", "Si", "Si", "Si", "Si", "O", "O", "O", "O", "O", "O", "O", "Pt", "Pt", "Pt", "Pt", "Pt", "Pt", "Pt", "Pt", "Pt", "Pt", "Pt", "Pt", "Pt", "Pt", "Pt", "Pt", "Pt", "Pt", "Pt", "Pt", "Pt", "Pt", "Pt", "Pt", "Pt", "Pt", "Pt", "Pt", "Pt", "Pt", "Pt", "Pt", "Pt", "Pt", "Pt", "Pt", "Pt", "Pt", "Pt", "Pt", "Pt", "Pt", "Pt", "Pt", "Pt", "Pt", "Pt", "Pt"], "positions_angstrom": [[-7.774, -12.007, 5.5], [-7.774, -9.339, 5.5], [-7.774, -4.003, 5.5], [-7.774, -6.671, 5.5], [-3.599, -4.003, 5.5], [-3.599, 1.332, 5.5], [-3.599, -1.336, 5.5], [-8.251, -10.673, 6.406], [-8.251, -8.005, 6.406], [-4.075, -5.337, 6.406], [-8.251, -5.337, 6.406], [-4.075, -2.669, 6.406], [-12.426, -10.673, 6.406], [-4.075, -0.002, 6.406], [-9.274, -9.338, 7.15], [-9.274, -6.67, 7.15], [-5.099, -4.002, 7.15], [-5.099, -6.67, 7.15], [-5.099, -1.334, 7.15], [-9.274, -12.006, 7.15], [-0.924, -1.334, 7.15], [-11.29, -10.672, 7.694], [-7.115, -10.672, 7.694], [-7.115, -5.336, 7.694], [-7.115, -8.004, 7.694], [-7.115, -2.668, 7.694], [-2.939, -0.001, 7.694], [-2.939, -2.668, 7.694], [-10.431, -9.338, 8.477], [-6.256, -9.338, 8.477], [-6.256, -4.002, 8.477], [-6.256, -6.67, 8.477], [-6.256, -1.334, 8.477], [-10.431, -12.006, 8.477], [-2.08, -1.334, 8.477], [-9.628, -10.672, 9.29], [-9.628, -8.004, 9.29], [-5.452, -5.336, 9.29], [-5.452, -8.004, 9.29], [-5.452, -2.668, 9.29], [-1.277, -0.0, 9.29], [-5.452, 0.0, 9.29], [-7.538, -12.006, 9.795], [-7.538, -9.338, 9.795], [-7.538, -4.003, 9.794], [-7.538, -6.67, 9.795], [-3.363, -4.002, 9.793], [-3.363, 1.334, 9.794], [-3.362, -1.334, 9.793], [-8.359, -10.672, 10.576], [-8.359, -8.004, 10.576], [-4.183, -5.336, 10.575], [-8.359, -5.336, 10.576], [-4.183, -2.668, 10.575], [-12.534, -10.672, 10.575], [-4.183, -0.0, 10.575], [-9.223, -9.336, 11.377], [-9.223, -6.67, 11.376], [-5.048, -4.003, 11.374], [-5.047, -6.67, 11.374], [-5.046, -1.334, 11.372], [-9.222, -12.005, 11.374], [-0.872, -1.333, 11.375], [-11.383, -10.672, 11.937], [-7.207, -10.671, 11.939], [-7.207, -5.336, 11.939], [-7.208, -8.003, 11.938], [-7.208, -2.667, 11.934], [-3.032, 0.001, 11.936], [-3.032, -2.668, 11.936], [-10.364, -9.337, 12.652], [-6.189, -9.336, 12.65], [-6.188, -4.001, 12.65], [-6.186, -6.67, 12.648], [-6.187, -1.333, 12.643], [-10.363, -12.004, 12.647], [-2.013, -1.333, 12.652], [-9.868, -10.67, 13.577], [-9.875, -8.002, 13.585], [-5.695, -5.338, 13.58], [-5.693, -8.005, 13.577], [-5.695, -2.668, 13.575], [-1.52, 0.003, 13.579], [-5.69, -0.0, 13.575], [-8.755, -0.976, 16.458], [-5.965, -1.205, 16.467], [-10.139, -3.208, 16.447], [-7.353, -3.43, 16.455], [-11.515, -5.445, 16.445], [-8.761, -5.639, 16.449], [-12.924, -7.655, 16.448], [-10.107, -7.898, 16.433], [-14.283, -9.899, 16.454], [-11.521, -10.11, 16.452], [-15.711, -12.098, 16.461], [-12.918, -12.325, 16.458], [-6.395, -2.484, 18.841], [-7.789, -0.04, 18.843], [-7.79, -4.711, 18.834], [-9.178, -2.264, 18.837], [-9.184, -6.933, 18.827], [-10.574, -4.48, 18.83], [-10.58, -9.146, 18.833], [-11.97, -6.709, 18.83], [-11.969, -11.376, 18.839], [-13.364, -8.931, 18.834], [-13.357, -13.599, 18.845], [-14.752, -11.153, 18.844], [-8.203, -1.326, 21.179], [-5.42, -1.549, 21.179], [-9.595, -3.55, 21.179], [-6.812, -3.772, 21.179], [-10.987, -5.773, 21.179], [-8.203, -5.995, 21.179], [-12.379, -7.996, 21.179], [-9.595, -8.218, 21.179], [-13.771, -10.219, 21.179], [-10.987, -10.442, 21.179], [-15.162, -12.442, 21.179], [-12.379, -12.665, 21.179], [-9.595, -0.437, 23.446], [-6.812, -0.659, 23.446], [-10.987, -2.66, 23.446], [-8.203, -2.882, 23.446], [-12.379, -4.884, 23.446], [-9.595, -5.106, 23.446], [-13.771, -7.107, 23.446], [-10.987, -7.329, 23.446], [-15.162, -9.33, 23.446], [-12.379, -9.552, 23.446], [-16.554, -11.553, 23.446], [-13.771, -11.776, 23.446]]}, "structure_relaxed_by_DFT": {"cell_angstrom": [[-4.175, 2.668, 0.0], [-8.351, -13.34, 0.0], [0.0, 0.0, 28.946]], "elements": ["O", "O", "O", "O", "O", "O", "O", "Si", "Si", "Si", "Si", "Si", "Si", "Si", "O", "O", "O", "O", "O", "O", "O", "O", "O", "O", "O", "O", "O", "O", "Si", "Si", "Si", "Si", "Si", "Si", "Si", "O", "O", "O", "O", "O", "O", "O", "O", "O", "O", "O", "O", "O", "O", "Si", "Si", "Si", "Si", "Si", "Si", "Si", "O", "O", "O", "O", "O", "O", "O", "O", "O", "O", "O", "O", "O", "O", "Si", "Si", "Si", "Si", "Si", "Si", "Si", "O", "O", "O", "O", "O", "O", "O", "Pt", "Pt", "Pt", "Pt", "Pt", "Pt", "Pt", "Pt", "Pt", "Pt", "Pt", "Pt", "Pt", "Pt", "Pt", "Pt", "Pt", "Pt", "Pt", "Pt", "Pt", "Pt", "Pt", "Pt", "Pt", "Pt", "Pt", "Pt", "Pt", "Pt", "Pt", "Pt", "Pt", "Pt", "Pt", "Pt", "Pt", "Pt", "Pt", "Pt", "Pt", "Pt", "Pt", "Pt", "Pt", "Pt", "Pt", "Pt"], "positions_angstrom": [[-7.774, -12.007, 5.5], [-7.774, -9.339, 5.5], [-7.774, -4.003, 5.5], [-7.774, -6.671, 5.5], [-3.599, -4.003, 5.5], [-3.599, 1.332, 5.5], [-3.599, -1.336, 5.5], [-8.251, -10.673, 6.406], [-8.251, -8.005, 6.406], [-4.075, -5.337, 6.406], [-8.251, -5.337, 6.406], [-4.075, -2.669, 6.406], [-12.426, -10.673, 6.406], [-4.075, -0.002, 6.406], [-9.274, -9.338, 7.15], [-9.274, -6.67, 7.15], [-5.099, -4.002, 7.15], [-5.099, -6.67, 7.15], [-5.099, -1.334, 7.15], [-9.274, -12.006, 7.15], [-0.924, -1.334, 7.15], [-11.29, -10.672, 7.694], [-7.115, -10.672, 7.694], [-7.115, -5.336, 7.694], [-7.115, -8.004, 7.694], [-7.115, -2.668, 7.694], [-2.939, -0.001, 7.694], [-2.939, -2.668, 7.694], [-10.431, -9.338, 8.477], [-6.256, -9.338, 8.477], [-6.256, -4.002, 8.477], [-6.256, -6.67, 8.477], [-6.256, -1.334, 8.477], [-10.431, -12.006, 8.477], [-2.08, -1.334, 8.477], [-9.628, -10.672, 9.29], [-9.628, -8.004, 9.29], [-5.452, -5.336, 9.29], [-5.452, -8.004, 9.29], [-5.452, -2.668, 9.29], [-1.277, 0.0, 9.29], [-5.452, 0.0, 9.29], [-7.535, -12.006, 9.777], [-7.536, -9.337, 9.778], [-7.536, -4.002, 9.777], [-7.536, -6.67, 9.778], [-3.36, -4.002, 9.778], [-3.36, 1.334, 9.778], [-3.36, -1.334, 9.777], [-8.348, -10.672, 10.581], [-8.349, -8.004, 10.581], [-4.173, -5.336, 10.582], [-8.348, -5.336, 10.582], [-4.172, -2.668, 10.582], [-12.524, -10.672, 10.581], [-4.173, -0.0, 10.581], [-9.213, -9.336, 11.358], [-9.214, -6.671, 11.357], [-5.039, -4.004, 11.357], [-5.038, -6.67, 11.356], [-5.038, -1.334, 11.354], [-9.213, -12.005, 11.354], [-0.863, -1.333, 11.356], [-11.373, -10.671, 11.922], [-7.196, -10.671, 11.919], [-7.196, -5.337, 11.919], [-7.198, -8.004, 11.923], [-7.198, -2.668, 11.921], [-3.022, 0.001, 11.919], [-3.022, -2.668, 11.92], [-10.347, -9.338, 12.653], [-6.172, -9.337, 12.651], [-6.172, -4.003, 12.653], [-6.17, -6.672, 12.652], [-6.167, -1.335, 12.65], [-10.344, -12.004, 12.649], [-1.996, -1.334, 12.654], [-9.836, -10.67, 13.542], [-9.854, -8.002, 13.554], [-5.675, -5.34, 13.551], [-5.662, -8.006, 13.542], [-5.662, -2.67, 13.54], [-1.493, 0.004, 13.544], [-5.664, -0.001, 13.543], [-8.792, -0.952, 16.446], [-6.033, -1.161, 16.464], [-10.191, -3.174, 16.445], [-7.398, -3.404, 16.436], [-11.567, -5.413, 16.432], [-8.808, -5.612, 16.436], [-12.962, -7.633, 16.435], [-10.144, -7.876, 16.431], [-14.336, -9.872, 16.451], [-11.592, -10.063, 16.44], [-15.776, -12.061, 16.445], [-12.941, -12.306, 16.445], [-6.397, -2.485, 18.808], [-7.789, -0.038, 18.81], [-7.789, -4.708, 18.803], [-9.178, -2.262, 18.805], [-9.182, -6.929, 18.798], [-10.575, -4.482, 18.802], [-10.574, -9.151, 18.803], [-11.963, -6.709, 18.799], [-11.962, -11.376, 18.807], [-13.36, -8.929, 18.806], [-13.356, -13.598, 18.813], [-14.747, -11.157, 18.81], [-8.178, -1.344, 21.128], [-5.395, -1.566, 21.128], [-9.57, -3.567, 21.128], [-6.787, -3.789, 21.128], [-10.962, -5.79, 21.128], [-8.178, -6.012, 21.128], [-12.354, -8.013, 21.128], [-9.57, -8.236, 21.128], [-13.746, -10.237, 21.128], [-10.962, -10.459, 21.128], [-15.138, -12.46, 21.128], [-12.354, -12.682, 21.128], [-9.57, -0.454, 23.394], [-6.787, -0.677, 23.394], [-10.962, -2.678, 23.394], [-8.178, -2.9, 23.394], [-12.354, -4.901, 23.394], [-9.57, -5.123, 23.394], [-13.746, -7.124, 23.394], [-10.962, -7.346, 23.394], [-15.138, -9.347, 23.394], [-12.354, -9.57, 23.394], [-16.529, -11.571, 23.394], [-13.746, -11.793, 23.394]]}, "run_times": ["search of a film's placings with PET-MAD (132 atoms): 119 s on 16 vCPUs (AMD EPYC).", "r²SCAN+rVV10 relaxation of a slab, 5 runs (48 to 132 atoms): 67 to 269 s each on 16 vCPUs (AMD EPYC).", "r²SCAN+rVV10 levels of a slab (132 atoms): 89 s on 16 vCPUs (AMD EPYC)."]}